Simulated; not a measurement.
{"formula": "Rb2IrBr2Cl4", "space_group": "I4/mmm", "property": "plasma frequency and Fermi velocity", "method": {"name": "r²SCAN+rVV10", "program": "The DFT code and BoltzTraP2 26.3.1", "known_error": "In our tests on 28 metals, its plasma frequencies missed the measured ones by 13% in the median and were mostly too high, most of all in the magnets Fe and FeSn, at 1.7 and 2.6 times the measured."}, "notes": ["BoltzTraP2 interpolated the bands from 343 irreducible k-points. The sums over the Fermi surface are at 300 K, without spin–orbit coupling. The plasma frequency is Drude's, unscreened. All electrons are taken to have one mean free path λ, which isn't calculated. Correlations that make electrons heavier are left out.", "These are the figures of the magnetic order that is given, and can change much with that order.", "The remaining notes are on the crystal's structure and ground state.", "Without a U, r²SCAN+rVV10 can turn an insulating oxide or halide with moments into a metal.", "The magnetic orders were compared without spin–orbit coupling, which is strong on Ir, and can change which is lowest.", "r²SCAN+rVV10 can give a metal moments that are too large, or that the real one lacks, and can choose the wrong order."], "caution": "The crystal's structure or ground state is in some doubt; see the notes after the results.", "structure": {"cell": {"a": 7.179, "c": 9.563}, "sites": [["Rb", "4d", 0, 0.5, 0.25], ["Ir", "2a", 0, 0, 0], ["Br", "4e", 0, 0, 0.2571], ["Cl", "8h", 0.2304, 0.2304, 0]], "relaxed_in": "r²SCAN+rVV10", "starting_structure": "a calculated one, made by putting other elements into a structure from the Materials Project or the Crystallography Open Database and relaxing it with the learned potential PET-OMat"}, "values": {"plasma_frequency_eV": 1.29, "rms_fermi_velocity_1e5_m_per_s": 1.7, "resistivity_times_mean_free_path_1e-16_ohm_m2": 55.2, "lowest_plasma_frequency_eV": 1.26, "highest_plasma_frequency_eV": 1.35, "resistivity_times_mean_free_path_along_best_axis_1e-16_ohm_m2": 50.2, "resistivity_times_mean_free_path_along_worst_axis_1e-16_ohm_m2": 58.0, "spin_polarisation_of_current_percent": -100}, "ground_state": {"method": "r²SCAN+rVV10", "program": "dft", "energy_above_hull_meV_per_atom": 3, "magnetic_order": "ferromagnetic"}, "notes_on_the_results": {"notes": ["The plasma frequency is 1.26 eV in the ab plane and 1.35 along c, with a root mean square of 1.29.", "The resistivity times λ is 58.0 × 10⁻¹⁶ Ω m² in the ab plane and 50.2 along c, with a harmonic mean of 55.2.", "The mean plasma frequency is 0.01 eV for the majority spin and 1.29 eV for the minority spin, which add in squares. In these sums the two spins have 0.00 and 0.61 states per eV and atom. With one relaxation time, the current's spin polarisation is 100%, in favour of the minority spin.", "The remaining notes are on the crystal's structure and ground state.", "The crystal's relaxation began in space group Fmmm with 9 atoms in the primitive cell, and ended within 0.03 Å of the higher symmetry of space group I4/mmm.", "Spin–orbit coupling takes the ground state's density of states at the Fermi level from 0.57 to 0.31 per eV per atom. So large a change may come from a sharp peak, and is then unreliable.", "Spin–orbit coupling takes the ground state's largest spin moment from 0.51 to 0.31 μB."]}, "run_times": {"this_property": ["r²SCAN+rVV10 single point with band energies, 5 runs (9 atoms, 384 k-points, spin-polarised): from 19 s (bands at 320 k-points) to 98 s (bands at 343 k-points) on 16 vCPUs, summing to 3.2 min.", "BoltzTraP2, band interpolation and Boltzmann transport, 3 runs (9 atoms, 6 bands): from 4 s (64 irreducible k-points) to 4 s (343 irreducible k-points) on 4 vCPUs (AMD EPYC), summing to 12 s.", "Together these used 53 vCPU-minutes."]}}